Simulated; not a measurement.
{"formula": "Cs2SnI6", "space_group": "Fm-3m", "property": "an insulator's quasiparticle gap, as photoemission measures it", "method": {"name": "G₀W₀, starting from the crystal as relaxed in r²SCAN+rVV10", "program": "dft", "settings": {"start": "HSE06"}, "as_run": ["G₀W₀ from HSE06, by the DFT code, on the structure that r²SCAN+rVV10 relaxed in the DFT code, with the screening's full dependence on frequency and without spin–orbit coupling or phonons."], "by_quantity": ["band gap, least direct gap: G₀W₀ from HSE06"], "in_general": "One step of many-body perturbation theory corrects a starting functional's band edges for screened exchange and correlation. Excitons, phonons and spin–orbit coupling, which usually lower absorption edges, are left out. Started from r²SCAN it averaged 0.1 eV above 24 simple solids' measured gaps, and started from HSE06 0.3, scattering by 0.2. From r²SCAN, shallow filled d levels left gaps too narrow, by 1.4 eV in CuCl and 0.5 in ZnO, probably partly because our basis is incomplete. The DFT code calculates the quasiparticle levels. Our own scripts extrapolate them in plane waves and k-points, interpolate the corrections onto the crystal's denser bands, and for heavy atoms may estimate spin–orbit coupling from its effect in r²SCAN."}, "notes": ["G₀W₀ from HSE06, by the DFT code, on the structure that r²SCAN+rVV10 relaxed in the DFT code, with the screening's full dependence on frequency and without spin–orbit coupling or phonons."], "structure": {"cell": {"a": 11.613}, "sites": [["Cs", "8c", 0.25, 0.25, 0.25], ["Sn", "4a", 0, 0, 0], ["I", "24e", 0.2474, 0, 0]], "relaxed_in": "r²SCAN+rVV10", "starting_structure": "a measured one from the Crystallography Open Database"}, "values": {"band_gap_by_G₀W₀_from_HSE06_in_eV": 1.77, "least_direct_gap_by_G₀W₀_from_HSE06_in_eV": 1.77, "excess_of_the_least_direct_gap_over_the_band_gap_by_G₀W₀_from_HSE06_in_eV": 0}, "notes_on_the_results": {"notes": ["Band gap by G₀W₀: 1.77 eV, direct, at Γ. Other k-points, in another valley or along a flat band, lie so near an edge in energy that whether the gap is direct is too close to tell. Taken at face value, the valence band is 0.02 eV lower at X than at Γ.", "In HSE06, G₀W₀'s two edge states lie 0.78 eV apart. With bare exact exchange in place of HSE06's exchange and correlation they would lie 5.9 eV apart, so screening takes back 4.1 eV. The quasiparticles' weights Z are 0.77 at the top and 0.80 at the bottom.", "Convergence: 27 k-points, with the screening and the empty bands cut off at 100 eV, give an unconverged 1.66 eV. Extrapolating the mesh, from 16 and 27 points, changes that by +0.06 eV. Extrapolating the basis, by runs with harder PAW files and cutoffs of up to 260 eV on a coarser mesh, and by a remainder that is fitted to higher cutoffs in small cells, changes it by +0.05 eV. The numerical error is about ±0.07 eV, mostly from the k-mesh.", "Spin–orbit coupling narrows r²SCAN's gap by 0.09 eV."], "on_the_method": {"caveats": ["The numerical error is about ±0.07 eV, mostly from the k-mesh."], "uncertainty_of_the_calculation": {"band gap": "0.07 eV"}}}, "run_times": {"this_calculation": ["G₀W₀@HSE06 quasiparticle energies with their ground state, 2 runs (9 atoms, 956 bands, 100 eV screening cutoff): 25 s (1 k-point) and 1.7 min (16 k-points) on 4 vCPUs (Intel Xeon).", "G₀W₀@HSE06 quasiparticle energies with their ground state, 4 runs (9 atoms): from 31 s (1 k-point, 1,028 bands, 105 eV screening cutoff) to 72 s (1 k-point, 3,799 bands, 260 eV screening cutoff) on 16 vCPUs, summing to 3.3 min.", "r²SCAN+rVV10 single point with band energies (9 atoms, 4×4×4 k-mesh, bands at 4 k-points): 8 s on 4 vCPUs (Intel Xeon).", "r²SCAN single point, 2 runs (9 atoms): 6 s (3×3×3 k-mesh) and 17 s (5×5×5 k-mesh) on 4 vCPUs (Intel Xeon).", "r²SCAN single point with band energies, 3 runs (9 atoms, 4×4×4 k-mesh): from 7 s (bands at 2 k-points) to 14 s (bands at 32 k-points) on 4 vCPUs (Intel Xeon), summing to 34 s.", "r²SCAN+SOC single point with band energies, 2 runs (9 atoms, 4×4×4 k-mesh): 16 s (bands at 9 k-points) and 29 s (with a search for the band edges over many further k-points) on 16 vCPUs (Intel Xeon).", "Together these used 77 vCPU-minutes."]}}